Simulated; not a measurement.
{"formula": "VNi2Pd", "space_group": "I4/mmm", "property": "plasma frequency and Fermi velocity", "method": {"name": "r²SCAN", "program": "The DFT code and BoltzTraP2 26.3.1", "known_error": "In our tests on 28 metals, its plasma frequencies missed the measured ones by 13% in the median and were mostly too high, most of all in the magnets Fe and FeSn, at 1.7 and 2.6 times the measured."}, "notes": ["BoltzTraP2 interpolated the bands from 360 irreducible k-points. The sums over the Fermi surface are at 300 K, without spin–orbit coupling, averaged over magnetic domains. The plasma frequency is Drude's, unscreened. All electrons are taken to have one mean free path λ, which isn't calculated. Correlations that make electrons heavier are left out.", "These are the figures of the magnetic order that is given, and can change much with that order.", "The remaining notes are on the crystal's structure and ground state.", "r²SCAN can give a metal moments that are too large, or that the real one lacks, and can choose the wrong order."], "structure": {"cell": {"a": 3.641, "c": 7.302}, "sites": [["V", "2a", 0, 0, 0], ["Ni", "4d", 0, 0.5, 0.25], ["Pd", "2b", 0, 0, 0.5]], "relaxed_in": "r²SCAN", "starting_structure": "a calculated one from the Alexandria database"}, "values": {"plasma_frequency_eV": 3.86, "rms_fermi_velocity_1e5_m_per_s": 3.22, "resistivity_times_mean_free_path_1e-16_ohm_m2": 11.5, "lowest_plasma_frequency_eV": 3.32, "highest_plasma_frequency_eV": 4.1, "resistivity_times_mean_free_path_along_best_axis_1e-16_ohm_m2": 10.1, "resistivity_times_mean_free_path_along_worst_axis_1e-16_ohm_m2": 16.0}, "ground_state": {"method": "r²SCAN", "program": "dft", "energy_above_hull_meV_per_atom": 69, "magnetic_order": "antiferromagnetic"}, "notes_on_the_results": {"notes": ["The plasma frequency is 4.10 eV in the ab plane and 3.32 along c, with a root mean square of 3.86. On their own k-mesh, these sums have 0.66 states per eV and atom at the Fermi level.", "The resistivity times λ is 10.1 × 10⁻¹⁶ Ω m² in the ab plane and 16.0 along c, with a harmonic mean of 11.5."]}, "run_times": {"this_property": ["r²SCAN single point with band energies, 3 runs (8 atoms, 2,400 k-points, spin-polarised): from 35 s (bands at 320 k-points) to 38 s (bands at 360 k-points) on 16 vCPUs, summing to 1.8 min.", "BoltzTraP2, band interpolation and Boltzmann transport, 2 runs (8 atoms, 14 bands): 6 s (150 irreducible k-points) and 7 s (360 irreducible k-points) on 4 vCPUs (AMD EPYC).", "Together these used 30 vCPU-minutes."]}}